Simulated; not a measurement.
{"formula": "Ba8Pt5", "space_group": "Amm2", "property": "orbital make-up of the electronic states", "method": {"name": "r²SCAN, with Löwdin's projections of the states", "program": "our DFT code", "known_error": "In our tests on 61 crystals, our DFT code and VASP agreed within 0.05 eV on a centre and 1 point on a share nine times in ten, but another choice of orbitals often changes a share by 10 to 60% of itself, and typically moves a centre by 0.1 eV, or by 0.3 for an early metal's d and 0.7 for a metal's p."}, "notes": ["Our DFT code projects the states on free atoms' orbitals, made orthogonal by Löwdin's method, and our own script averages over energy, so counts and shares are approximate.", "A shell's centre is the mean energy of the middle 80% of its filled states, over all its element's atoms, and its marks are the means around their 10% and 90% points. Its count includes its share of the bonds, so a formally empty shell has one too.", "Energies are from the Fermi level, and states are counted down to −12 eV, or −17 for Ba 5p. A shell may have gaps between its marks, so its centre is a mean and needn't be a level. Weight in a distant band can pull a mark far out, and the centre too.", "Densities of states are of both spins, and are converged to about 5%, except beside narrow peaks and in dips. Those at the Fermi level are averaged over about 0.1 eV, so beside a steep edge they take in its tail.", "The rest of the states lies in shells that aren't named, such as most elements' outer s, or in no orbital, as between the atoms. Most metals' empty p shells aren't projected on, so their neighbours' counts and shares take in part of that weight.", "The empty d shell of Ba is projected on for the shares, and not for the counts.", "The d shell of Ba is wide enough to take in part of the neighbours' states, so its weight at the Fermi level can be too high.", "These states are calculated without spin–orbit coupling, which would split Ba 5p and Pt 5d."], "values": {"filled_shells": {"Ba 5p": {"electrons_per_atom": 6.0, "centre_eV": -14.1, "lower_mark_eV": -14.5, "upper_mark_eV": -13.8}, "Pt 5d": {"electrons_per_atom": 9.5, "centre_eV": -2.75, "lower_mark_eV": -3.1, "upper_mark_eV": -2.4}}, "states_at_the_fermi_level_per_eV_per_atom": 0.45, "mean_states_per_eV_per_atom_in_ranges_from_the_fermi_level": {"−1.5 to 0 eV": 0.31, "−0.3 to 0 eV": 0.49, "0 to 0.3 eV": 0.63, "0 to 1.5 eV": 0.96}, "shares_at_the_fermi_level_percent": {"Ba 5d": 64, "Pt 5d": 6, "the rest": 30}, "states_at_the_fermi_level_per_eV_per_atom_of_its_element": {"Ba 5d": 0.47, "Pt 5d": 0.065}}, "structure": {"cell": {"a": 4.497, "b": 23.111, "c": 8.771}, "sites": [["Ba", "2a", 0, 0, 0], ["Ba", "2b", 0.5, 0, 0.3779], ["Ba", "4d", 0, 0.1037, 0.6459], ["Ba", "4d", 0, 0.2269, 0.3784], ["Ba", "4e", 0.5, 0.1484, 0.0665], ["Pt", "2b", 0.5, 0, 0.7433], ["Pt", "4d", 0, 0.0936, 0.2654], ["Pt", "4e", 0.5, 0.2141, 0.674]], "relaxed_in": "r²SCAN", "starting_structure": "a calculated one from the Open Quantum Materials Database"}, "ground_state": {"method": "r²SCAN", "program": "our DFT code", "energy_above_hull_meV_per_atom": 47, "magnetic_order": "none"}, "notes_on_the_results": {"notes": ["Within 1.5 eV of the Fermi level the density of states, per eV and atom and averaged over about 0.1 eV, is highest (1.42) at +1.30 eV. Unaveraged, it is under 0.002, as in a gap or a very light band, from about −2.18 to −1.18 eV."]}, "run_times": {"this_property": ["Our DFT code, r²SCAN single point with density of states, 2 runs (13 atoms, 200 k-points, 960-point k-mesh for the density of states): 1.7 to 2.1 min each on 16 vCPUs (AMD EPYC).", "Of these, the runs added for the analysis of the shells (methods run: r²SCAN) used 28 vCPU-minutes.", "Of these, the runs added for the analysis of the Fermi level (methods run: r²SCAN) used 34 vCPU-minutes.", "A calculation may also rest on runs that weren't added for it."]}}